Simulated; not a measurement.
{"formula": "Ba2WO5", "space_group": "Pnma", "property": "Seebeck coefficient against doping and temperature", "of": {"carriers": "holes"}, "method": {"name": "Boltzmann equation at a constant relaxation time, on r²SCAN's bands with spin–orbit coupling", "program": "The DFT code and BoltzTraP2 26.3.1", "known_error": "In our only tests with gaps over 1 eV in r²SCAN, on three oxides and TiCoSb, whose gaps reach 2.2 eV, it fell short of all 14 measured coefficients, typically by a third. Our checks add no k-points between the lines that a note describes, so a value can occasionally be off by several times what they show, above all where many bands cross near an edge, as in a supercell."}, "notes": ["Each mass is that of one parabolic band with as many holes and the same conductivity or Seebeck coefficient.", "The values without an axis are for grains of all orientations side by side.", "While one sign of carrier conducts, the coefficient depends on how the relaxation time changes with energy, and not on its length. The second set of values has scattering in proportion to the density of states, which in doped crystals missed measurements by more, nearly always falling short, and sometimes had the wrong sign.", "Doping only moves the Fermi level in the static crystal's bands, which is crude at 10²¹ per cm³. Phonon drag and polarons are left out, and whether the crystal can be so doped or so heated isn't calculated.", "The remaining notes are on the crystal's structure and ground state.", "In a wide-gap oxide of Ti, V, Nb, Ta, Mo or W, the gap in r²SCAN is typically 0 to 15% below the measured edge of absorption, by our tests."], "caution": "Some of these results are doubtful; see the notes after them.", "values": {"net_doping_per_cm3": [1e+18, 1e+19, 1e+20, 1e+21], "seebeck_coefficient_microvolt_per_K": {"300 K": [753, 554, 356, 163], "600 K": [810, 612, 413, 215], "900 K": [843, 644, 446, 248]}, "seebeck_coefficient_with_scattering_by_density_of_states_microvolt_per_K": {"300 K": [715, 517, 319, 130], "600 K": [796, 598, 400, 206], "900 K": [860, 662, 464, 271]}, "seebeck_coefficient_by_axis_microvolt_per_K": {"a": {"300 K": [773, 574, 376, 179], "600 K": [811, 613, 414, 213], "900 K": [827, 629, 430, 229]}, "b": {"300 K": [746, 548, 350, 157], "600 K": [811, 613, 415, 218], "900 K": [855, 657, 459, 262]}, "c": {"300 K": [null, null, null, null], "600 K": [null, null, null, null], "900 K": [null, null, null, null]}}, "conductivity_over_relaxation_time_1e18_per_ohm_m_s": {"300 K": [0.0047, 0.047, 0.46, 4.1], "600 K": [0.003, 0.03, 0.3, 2.8], "900 K": [0.0022, 0.022, 0.22, 2.1]}, "conductivity_over_relaxation_time_by_axis_1e18_per_ohm_m_s": {"a": {"300 K": [0.0039, 0.039, 0.39, 3.8], "600 K": [0.0028, 0.028, 0.28, 2.6], "900 K": [0.002, 0.02, 0.2, 1.9]}, "b": {"300 K": [0.0073, 0.073, 0.72, 6.3], "600 K": [0.0046, 0.046, 0.45, 4.2], "900 K": [0.0035, 0.035, 0.35, 3.3]}, "c": {"300 K": [null, null, null, null], "600 K": [null, null, null, null], "900 K": [null, null, null, null]}}, "fermi_level_below_the_valence_band_top_eV": {"300 K": [-0.17, -0.11, -0.05, 0.02], "600 K": [-0.4, -0.28, -0.16, -0.03], "900 K": [-0.64, -0.46, -0.28, -0.1]}, "conductivity_mass_in_electron_masses": {"300 K": [6.0, 6.0, 6.1, 6.8], "600 K": [9.3, 9.4, 9.4, 10], "900 K": [13, 13, 13, 13]}, "seebeck_mass_in_electron_masses": {"300 K": [7.4, 7.4, 7.4, 6.9], "600 K": [5.8, 5.8, 5.8, 5.5], "900 K": [5.0, 5.0, 5.0, 4.8]}, "highest_power_factor_over_relaxation_time_1e10_W_per_m_K2_s": {"300 K": 11, "600 K": 13, "900 K": 13}, "doping_at_that_power_factor_per_cm3": {"300 K": 8e+20, "600 K": 1e+21, "900 K": 1e+21}, "seebeck_coefficient_at_that_power_factor_microvolt_per_K": {"300 K": 182, "600 K": 215, "900 K": 248}, "gap_of_these_bands_eV": 3.23}, "structure": {"cell": {"a": 7.422, "b": 5.736, "c": 11.533}, "sites": [["Ba", "4c", 0.0218, 0.25, 0.2144], ["Ba", "4c", 0.3229, 0.25, 0.9157], ["W", "4c", 0.322, 0.25, 0.5657], ["O", "4a", 0, 0, 0], ["O", "4c", 0.225, 0.25, 0.4092], ["O", "4c", 0.4734, 0.25, 0.6947], ["O", "8d", 0.1768, 0.0104, 0.6143]], "relaxed_in": "r²SCAN", "starting_structure": "a calculated one from the Materials Project"}, "ground_state": {"method": "r²SCAN", "program": "dft", "energy_above_hull_meV_per_atom": 0, "magnetic_order": "none"}, "notes_on_the_results": {"notes": ["The holes are so heavy that they may hop rather than move in bands, which the calculation assumes.", "The bands have a gap of 3.23 eV, against a gap of 3.25 eV without spin–orbit coupling.", "Within 0.3 eV of their top, the valence bands have maxima at a point near k = (0.06, 0.36, 0) (2 valleys), at the zone-boundary point k = (0, 0.5, 0.5) (one valley, 0.03 eV lower), at the zone-boundary point k = (0.5, 0, 0.5) (one valley, shared by 2 bands, 0.10 eV lower), at the zone-boundary point k = (0.5, 0.5, 0.5) (one valley, 0.14 eV lower) and further off at other points. Here k is in the reciprocal axes of the conventional cell. Valleys with a barrier of under 15 meV between them count as one. Where two bands cross, the interpolation can make the crossing look like a valley.", "The sums count the calculated bands' states within 1.2 eV of the band edges, with BoltzTraP2's limit on the Fermi function's argument (fd._FD_XMAX) set to 60. For the second set, our script finds the mean squared velocity at each energy in bins of 0.005 meV, on up to eight randomly shifted k-meshes.", "BoltzTraP2 interpolated the bands from 630 k-points that symmetry leaves distinct, and misses further points near the edges by about 1 meV. The crystal's lattice planes lie up to 11.5 Å apart, so each k-point near a band edge was put on a line of 16 across the zone, at right angles to those planes. As a check, the sums were repeated with lines of half as many, and with a Fourier series that is smoother from one line to the next, each time with other random shifts. That changes the given tables of Seebeck coefficients and conductivities by 2% or less, with a coefficient's size taken as at least 86 μV/K and at most 500. Any that it changes by over 5%, or doesn't give, is null, as is an axis's coefficient wherever its conductivity is. So is any mass or power factor that rests on one, or itself changes by over 10%, or whose best doping isn't settled.", "The highest power factor is sought among the dopings of 10¹⁷ to 10²¹ per cm³ that give the coefficient the carriers' own sign, and leave the Fermi level within 0.5 eV of the gap. At 600 and 900 K it is still rising at one of those limits."]}, "run_times": {"this_property": ["r²SCAN+SOC single point with band energies, 6 runs (32 atoms, 16 k-points): from 42 s (bands at 24 k-points) to 9.8 min (bands at 144 k-points) on 16 vCPUs, summing to 30 min.", "BoltzTraP2, band interpolation and Boltzmann transport, 3 runs (32 atoms, 31 bands): from 27 s to 37 s (both of those: 630 irreducible k-points) on 4 vCPUs (AMD EPYC), summing to 93 s.", "BoltzTraP2, band interpolation and search for valleys (32 atoms, 31 bands, 205 irreducible k-points): 2 s on 4 vCPUs (Intel Xeon).", "Together these used 8.1 vCPU-hours."]}}